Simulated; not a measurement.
{"formula": "SrCa2Zn2", "space_group": "Cmmm", "property": "optical response and colour of a metal", "method": {"name": "r²SCAN", "program": "dft", "known_error": "In our tests on 21 metals, its reflectance near 633 nm missed the measured one by 4 percentage points in the median, but by 19 to 28 in copper, TiN and AuAl₂, and in an earlier test by 38 in VN."}, "notes": ["The spectrum is that of independent particles, without local fields or spin–orbit coupling. The free electrons' damping isn't calculated, but taken as 0.1 eV. The transitions between bands are smeared by 0.1 eV, and their lifetimes, which would smooth peaks and dips, are left out.", "A reflectance is a flat surface's at normal incidence, and the colour is that of its mirror reflection in daylight. They and ε are means over polarisations. The film is free-standing and has that mean ε, and the sunlight is AM1.5G. The sphere is far smaller than the wavelength, and a value for a range is a mean over photon energy.", "The lowest plasmon is taken as the first energy at which ε₁ rises through zero with an ε₂ under 2, or under 5 if that zero is sharp. The strongest peak of energy loss can lie far higher."], "structure": {"cell": {"a": 4.402, "b": 16.538, "c": 4.371}, "sites": [["Sr", "2a", 0, 0, 0], ["Ca", "4j", 0, 0.3439, 0.5], ["Zn", "4i", 0, 0.2079, 0]], "relaxed_in": "r²SCAN", "starting_structure": "a calculated one from the Alexandria database"}, "values": {"unscreened_plasma_energy_of_free_electrons_eV": 4.31, "least_unscreened_plasma_energy_over_polarisations_eV": 2.96, "polarisation_of_plasmon_and_onset": "along a", "lowest_plasmon_eV": 3.8, "interband_onset_eV": null, "width_of_clear_window_above_plasmon_eV": 0.0, "reflectance_percent": {"450 nm": 65, "550 nm": 71, "633 nm": 76, "650 nm": 77}, "permittivity_at_633_nm": {"ε1": -10, "ε2": 6.1}, "interband_ε2": {"0.5 eV": 57, "0.75 eV": 40, "1 eV": 25, "1.25 eV": 17, "1.5 eV": 12, "2 eV": 5.5, "3 eV": 2.7, "5 eV": 3.1}, "plasmonic_quality_−ε1/ε2_at_633_nm": 1.7, "colour_CIELAB": {"L*": 88, "a*": 0, "b*": 6, "C*": 6}, "sunlight_absorbed_by_an_opaque_piece_percent": 26, "daylight_through_a_10_nm_film_percent": 53, "width_of_hyperbolic_range_eV": 0.0, "absorption_of_a_small_sphere_in_water_um2_per_um3": {"400 to 700 nm": 59, "700 to 1350 nm": 4.6}, "mean_interband_ε2_from_800_to_2500_nm": 28}, "ground_state": {"method": "r²SCAN", "program": "dft", "energy_above_hull_meV_per_atom": 11, "magnetic_order": "none"}, "notes_on_the_results": {"notes": ["The free electrons' plasma energy is 4.31 eV (5.3 along a, 3.0 along b and 4.3 along c). The plasmon is given for light polarised along a, where the crystal conducts best. With the transitions between bands, the lowest plasmon lies at 3.80 eV, where that polarisation's ε₁ rises through zero and ε₂, with the free electrons' part, is 1.9. By axis, the lowest plasmons are: 3.80 eV along a, 5.20 eV along b and none under 8 eV (a zero at 4.02 eV is too damped) along c.", "Up to 8 eV, the mean ε₂ of the transitions between bands has a local peak of 3.3 at 4.8 eV. For light polarised along a, the ε₂ of the transitions between bands is already over 1 at 0.3 eV, the lowest energy that is looked at, so no onset is given. It is over 1 at the plasmon, so no clear window, in which it would stay under 1, opens there.", "At 633 nm, by axis, ε is −11 + 3.9i along a, −10 + 8.3i along b and −10 + 6.0i along c. Depending on the polarisation, it reflects 83% along a, 70% along b and 76% along c, a contrast of 12 points by the unrounded values.", "Between 0.5 and 5 eV, a small sphere of it in water absorbs with its most prominent peak at 2.89 eV, where its cross-section for each volume is 121 μm² per μm³ and ε is −3.4 + 1.7i for the polarisation that absorbs most. The sphere's plasmon needs ε₁ near −3.5 and a small ε₂.", "From 3.80 eV to 5.00 eV, ε₁ is negative for one polarisation and positive for another, and that is the widest of several such stretches. But to count as hyperbolic it has to be larger in size than ε₂ in both, and no such range is 0.05 eV wide. Within that stretch it comes nearest at 4.44 eV, where ε is 0.71 + 3.2i along a, −2.0 + 2.1i along b and 0.94 + 2.7i along c."]}, "run_times": {"this_property": ["r²SCAN single point with independent-particle optics (5 atoms, 384 k-points, 59 empty bands, k·p interpolation between the k-points): 20 min on 4 vCPUs (AMD EPYC)."]}}